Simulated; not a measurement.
{"molecule": "NbF5(OH2)", "what": "The cross section and rate for the ionisation of aquapentafluoroniobium by electrons, with its polarisability, in the gas", "formula": "H2F5NbO", "ligands": {"OH2": "aqua"}, "about": "Each species is calculated as one molecule in vacuum, in its lowest form found. Molecules are chosen to fill series, and some have never been made.", "series": ["The ions of NbF5L (L neutral), in the gas"], "method": {"structure": "The lowest form found of the neutral, a singlet, from starts that the learned potential OrbMol-v2 proposed. It was relaxed in ωB97X-D3(BJ), in PySCF.", "cross_section": "The binary-encounter-Bethe (BEB) model of Kim and Rudd (Phys. Rev. A 50, 3954), a formula with no fitted constant, on the binding and kinetic energies of Hartree–Fock orbitals from PySCF 2.15.1. Those are in def2-TZVP. The level with the largest share (68%) of the orbital that ωB97X-D3(BJ)'s ion lacks is moved to ωB97M-V's vertical ionisation energy, as is any that lies above that, and the others keep Hartree–Fock's energies, which are often too deep. The rates depend strongly on those levels, so they're rougher than the peak. It's the total over all the ions that a collision gives, but leaves out excitation followed by autoionisation. Orbitals of like energies are listed together. Atoms beyond Ne have that basis uncontracted, and SBKJC core potentials, after Huo and Kim (Chem. Phys. Lett. 319, 576). Ionisation from those cores is left out.", "on_G₀W₀'s_levels": "The same sum, on ωB97X-D3(BJ)'s orbitals in that basis, with their binding energies from PySCF's G₀W₀ (density-fitted, by analytic continuation), and with no level moved. Each estimates a band of the photoelectron spectrum, without spin–orbit coupling, though beyond about 20 eV a real band often breaks up into satellites. Levels that DFT puts deeper than 40 eV only keep DFT's energies, and are marked so. A level's make-up is Löwdin's, in the free atoms' orbitals.", "dipole_and_polarisability": "ωB97M-V without its VV10 term, in PySCF, with all electrons in x2c-TZVPPall and diffuse functions. The polarisability is the electronic part alone, from the dipole in small static fields."}, "checks_against_measurements": ["On 1 measured peak cross section of a transition metal's compound, BEB on Hartree–Fock's levels is off by 0.30 Å² (2.0%), but that is too few to judge. BEB on G₀W₀'s levels is off by 9.7%.", "The rates, and the cross sections away from the peak, aren't checked.", "On 23 measured first photoelectron bands of transition metals' compounds (mostly closed shells), G₀W₀ is off by a mean of 0.25 eV (2.6%) and at most 0.7 eV, which passes the limit of 5% that was set beforehand. Their deeper levels aren't checked.", "On 16 measured polarisabilities (of hydrides, halides, three metallocenes and OsO4), ωB97M-V is off by a mean of 0.31 Å³ (3.6%), which passes the limit of 6% that was set beforehand, as do its trends. It had no case like this one, so this counts as unchecked."], "doubts": ["Some of these results are doubtful; see the notes after them."], "vertical_ionisation_energy_eV": {"ωB97M-V": 14.06, "PBE0-D3(BJ)": 13.5, "r²SCAN-D4": 12.86, "B2GP-PLYP-D3(BJ)": 14.41, "CCSD(T)": 14.32}, "Hartree–Fock_orbitals_[binding_eV,kinetic_eV,electrons]": [[16.7, 72.2, 2], [16.8, 89.5, 2, "moved to the ionisation energy"], [17.4, 85.6, 8], [17.9, 82.8, 6], [18.2, 78.6, 2], [18.8, 79.3, 2], [19.6, 73.1, 8], [20.4, 78.0, 2], [20.7, 67.5, 2], [22.7, 49.8, 2], [39.8, 72.5, 2], [41.6, 106.8, 4], [42.9, 104.6, 6], [52.3, 48.5, 6], [81.4, 31.4, 2], [562.5, 794.3, 2], [715.7, 1013.4, 10]], "BEB_cross_section_Å²": {"15 eV": 0.0277, "20 eV": 0.657, "30 eV": 3.64, "50 eV": 7.11, "70 eV": 8.77, "100 eV": 9.69, "200 eV": 9.18, "500 eV": 6.2, "1000 eV": 3.98}, "its_peak": {"eV": 122, "Å²": 9.82}, "BEB_rate_coefficient_for_Maxwellian_electrons_m³_per_s": {"kT = 2 eV": {"value": 1.2e-17, "with_the_methods'_highest_and_lowest_ionisation_energies": [1.1e-17, 1.6e-17]}, "kT = 3 eV": {"value": 2.5e-16, "with_the_methods'_highest_and_lowest_ionisation_energies": [2.4e-16, 2.9e-16]}, "kT = 5 eV": {"value": 3.6e-15, "with_the_methods'_highest_and_lowest_ionisation_energies": [3.5e-15, 3.8e-15]}, "kT = 10 eV": {"value": 3.4e-14, "with_the_methods'_highest_and_lowest_ionisation_energies": [3.4e-14, 3.5e-14]}}, "on_G₀W₀'s_levels": {"G₀W₀_levels_[binding_eV,kinetic_eV,electrons,make-up]": [[14.2, 92.1, 2, "100% F 2p"], [14.6, 76.7, 2, "57% O 2p, 42% F 2p"], [14.9, 87.3, 8, "96% F 2p"], [15.3, 85.2, 6, "94% F 2p"], [15.7, 77.6, 2, "77% F 2p, 20% O 2p"], [16.3, 83.1, 2, "83% F 2p"], [16.9, 72.0, 8, "72% F 2p"], [17.6, 78.9, 2, "78% F 2p"], [18.4, 63.6, 2, "44% O 2p, 33% F 2p"], [21.5, 50.5, 2, "69% O 2p, 26% H 1s"], [34.9, 73.4, 2, "70% O 2s, 24% H 1s"], [35.5, 109.6, 4, "92% F 2s"], [36.5, 106.1, 6, "85% F 2s"], [46.0, 46.7, 6, "91% Nb 4p", "DFT's"], [71.0, 31.3, 2, "97% Nb 4s", "DFT's"], [525.7, 793.8, 2, "100% O 1s", "DFT's"], [673.9, 1012.9, 10, "100% F 1s", "DFT's"]], "BEB_cross_section_Å²": {"15 eV": 0.048, "20 eV": 1.83, "30 eV": 5.52, "50 eV": 9.5, "70 eV": 11.3, "100 eV": 12.1, "200 eV": 11.1, "500 eV": 7.37, "1000 eV": 4.69}, "its_peak": {"eV": 112, "Å²": 12.2}, "BEB_rate_coefficient_for_Maxwellian_electrons_m³_per_s": {"kT = 2 eV": 3.4e-17, "kT = 3 eV": 5.8e-16, "kT = 5 eV": 6.6e-15, "kT = 10 eV": 5.2e-14}, "agreement": "Its first level, at 14.25 eV, is 1% above ωB97M-V's vertical ionisation energy. Its peak is 24% above that on Hartree–Fock's levels, and its rate at kT = 3 eV is 135% above theirs."}, "in_ωB97M-V": {"dipole_moment_D": 4.0, "mean_polarisability_Å³": 7.41}, "atoms_in_ωB97X-D3(BJ)_Å": "Nb 0.000 0.000 0.000; F 1.739 -0.609 -0.284; F -0.637 -1.693 -0.475; F -1.723 0.403 0.634; F 0.672 1.245 1.223; F -0.143 0.962 -1.553; O 0.122 -1.183 1.962; H -0.497 -1.919 2.035; H 0.070 -0.648 2.763", "notes_on_the_results": {"doubts": ["In B2GP-PLYP-D3(BJ), NbF5(OH2)⁺ at the neutral's structure slid away from the electronic state that it started in."]}, "run_times": ["ωB97X-D3(BJ) relaxations of a neutral species, with its vibrations, and its single points in four functionals and with spin–orbit coupling, and its ions at that structure, its Hartree–Fock orbitals and its dipole in small fields, in PySCF (9 atoms): 713 s on 8 vCPUs (AMD EPYC).", "ωB97X-D3(BJ) single points of a neutral and its cation, with the neutral's Hartree–Fock orbitals and G0W0 levels, in PySCF (9 atoms): 80 s on 4 vCPUs (Intel Xeon)."]}